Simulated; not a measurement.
{"formula": "Hg3Se2Br2", "space_group": "C2/m", "property": "electric field gradients and quadrupole couplings", "method": {"name": "r²SCAN+rVV10", "program": "dft", "known_error": "These runs use's own PAW data, which differ from the ground state's."}, "notes": ["The gradients are for atoms at rest. Vzz is the tensor's principal value of largest size. A coupling is the size of eQVzz/h, for the isotope's tabulated quadrupole moment Q (Stone, IAEA, INDC(NDS)-0833, 2021). A site's number counts its element's sites in the structure's order.", "Spin–orbit coupling is left out, which can move the gradients at and beside Hg. In our tests it moved some heavy elements' by next to nothing, and Bi's in Bi₂Se₃ by over half.", "The remaining notes are on the crystal's structure and ground state.", "The gap in r²SCAN+rVV10 is typically 20 to 30% too narrow, by our tests."], "caution": "Some of these results are doubtful; see the notes after them.", "values": {"sites": {"Hg1": {"Vzz_1e21_V_per_m2": -51.1, "asymmetry": 0.06, "Vzz_axis": "towards a neighbouring Se", "isotope": "201Hg", "quadrupole_coupling_size_MHz": 478, "highest_NQR_line_MHz": 239}, "Hg2": {"Vzz_1e21_V_per_m2": -52.2, "asymmetry": 0.04, "Vzz_axis": "towards a neighbouring Se", "isotope": "201Hg", "quadrupole_coupling_size_MHz": 489, "highest_NQR_line_MHz": 244}, "Hg3": {"Vzz_1e21_V_per_m2": -51.8, "asymmetry": 0.36, "Vzz_axis": "along b (towards a neighbouring Se)", "isotope": "201Hg", "quadrupole_coupling_size_MHz": 485, "highest_NQR_line_MHz": 248}, "Hg4": {"Vzz_1e21_V_per_m2": -54.7, "asymmetry": 0.26, "Vzz_axis": "along b (towards a neighbouring Se)", "isotope": "201Hg", "quadrupole_coupling_size_MHz": 512, "highest_NQR_line_MHz": 259}, "Hg5": {"Vzz_1e21_V_per_m2": -46.1, "asymmetry": 0.36, "Vzz_axis": "along a (towards a neighbouring Se)", "isotope": "201Hg", "quadrupole_coupling_size_MHz": 431, "highest_NQR_line_MHz": 220}, "Se1": {"Vzz_1e21_V_per_m2": -8.24, "asymmetry": 0.34}, "Se2": {"Vzz_1e21_V_per_m2": -7.87, "asymmetry": 0.17}, "Br1": {"Vzz_1e21_V_per_m2": -16.3, "asymmetry": 0.42, "isotope": "79Br", "quadrupole_coupling_size_MHz": 122, "highest_NQR_line_MHz": 62.7}, "Br2": {"Vzz_1e21_V_per_m2": -5.76, "asymmetry": 0.54, "isotope": "79Br", "quadrupole_coupling_size_MHz": 43.0, "highest_NQR_line_MHz": 22.5}, "Br3": {"Vzz_1e21_V_per_m2": -7.92, "asymmetry": 0.81, "isotope": "79Br", "quadrupole_coupling_size_MHz": 59.1, "highest_NQR_line_MHz": 32.7}, "Br4": {"Vzz_1e21_V_per_m2": -5.86, "asymmetry": 0.5, "isotope": "79Br", "quadrupole_coupling_size_MHz": 43.7, "highest_NQR_line_MHz": 22.7}}}, "structure": {"cell": {"a": 17.515, "b": 9.339, "c": 9.889, "beta": 90.53}, "sites": [["Hg", "4e", 0.25, 0.25, 0], ["Hg", "4g", 0, 0.2382, 0], ["Hg", "4i", 0.2262, 0, 0.2842], ["Hg", "4i", 0.4723, 0, 0.7263], ["Hg", "8j", 0.1231, 0.224, 0.7044], ["Se", "8j", 0.0202, 0.232, 0.2535], ["Se", "8j", 0.2334, 0.268, 0.2538], ["Br", "4i", 0.1173, 0, 0.5057], ["Br", "4i", 0.1272, 0, 0.9764], ["Br", "4i", 0.3762, 0, 0.4718], ["Br", "4i", 0.3768, 0, 0.0259]], "relaxed_in": "r²SCAN+rVV10", "starting_structure": "a measured one from the Crystallography Open Database"}, "ground_state": {"method": "r²SCAN+rVV10", "program": "dft", "energy_above_hull_meV_per_atom": 0, "magnetic_order": "none"}, "notes_on_the_results": {"notes": ["We haven't compared a gradient at Hg1, Hg2, Hg3, Hg4 and Hg5 with measurement, so the known error doesn't cover it.", "Where the asymmetry is near 1, Vzz's sign and axis say little."]}, "run_times": {"this_property": ["r²SCAN+rVV10 single point with electric field gradients (28 atoms, 50 k-points): 3.9 min on 4 vCPUs (Intel Xeon)."]}}